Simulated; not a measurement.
{"formula": "BaFe2S3", "space_group": "Pm", "property": "surface energy and band edges", "of": {"face": "(0 0 1)", "terminations": ["S, with Ba at 0.69 Å, S at 1.68 Å and 2 Fe at 1.80 Å beneath it as cut", "S, with Ba at 0.71 Å, S at 1.68 Å and 2 Fe at 1.86 Å beneath it as cut"]}, "method": {"name": "r²SCAN on a slab", "program": "dft"}, "notes": ["Those differ slightly, which adds to the error of any difference between the runs, and can by itself fail a check.", "The cut breaks 10.4 Ba–S (3.33 to 3.34 Å) bonds per nm², besides 5.2 Ba–S (4.10 to 4.14 Å) contacts, for the two new faces together.", "The slab's two sides differ, so its energy and stress are their means, and any pair of numbers is in the order of the terminations.", "The slab is bare and stoichiometric. A learned potential (PET-OMat) chose its cut.", "The remaining notes are on the crystal's structure and ground state.", "The crystal's structure is within 0.1 Å of space group Amm2.", "r²SCAN can choose the wrong magnetic order, or give one to a crystal that really has none."], "caution": "Some of these results are doubtful; see the notes after them.", "structure": {"cell": {"a": 7.314, "b": 5.238, "c": 7.32, "beta": 106}, "sites": [["Ba", "1a", 0, 0, 0], ["Ba", "1b", 0.3894, 0.5, 0.6129], ["Fe", "2c", 0.5454, 0.2394, 0.1621], ["Fe", "2c", 0.8427, 0.2397, 0.4551], ["S", "1a", 0.105, 0, 0.4717], ["S", "1a", 0.5231, 0, 0.8986], ["S", "1a", 0.5645, 0, 0.4422], ["S", "1b", 0.2905, 0.5, 0.1378], ["S", "1b", 0.8065, 0.5, 0.1934], ["S", "1b", 0.871, 0.5, 0.711]], "relaxed_in": "r²SCAN", "starting_structure": "a measured one from the Crystallography Open Database", "slab": {"atoms": 72, "thickness_A": 21.1, "surface_cell": {"a": 7.31, "b": 10.48, "gamma": 90.0}}}, "values": {"mean_surface_energy_J_per_m2": null, "ionisation_energy_eV": null, "electron_affinity_eV": null}, "ground_state": {"method": "r²SCAN", "program": "dft", "energy_above_hull_meV_per_atom": 0, "magnetic_order": "antiferromagnetic"}, "notes_on_the_results": {"notes": ["As cut, the slab has an electric field inside, from a polar cut or from charge that passes between its sides, and it wasn't relaxed. Another termination of this face needn't have one. Such a field tilts a slab's levels, and makes its energy depend on its thickness. So its figures are unreliable, and none is given as a value.", "The remaining notes are on the crystal's structure and ground state.", "The crystal's relaxation began in space group Cmcm with 12 atoms in the primitive cell, and didn't keep that symmetry.", "Without a U, the gap in r²SCAN of a compound with moments on an open d shell can be several times too narrow."], "on_the_method": {"known_error": "None applies, since it gives no value."}}, "run_times": {"this_property": ["The learned potential PET-OMat, first guess at the structure, which DFT may not use (24 atoms): 13 s on 4 vCPUs (AMD EPYC).", "The learned potential PET-OMat, screening and relaxations of candidate slabs, 6 runs (at most 96 atoms): from 78 s (1 face) to 5.1 min (12 faces) on 16 vCPUs (AMD EPYC), summing to 15 min.", "r²SCAN single point, 25 runs (spin-polarised): from 18 s (24 atoms, 24 k-points) to 6.4 min (144 atoms, 6 k-points, cell with vacuum) on 16 vCPUs (AMD EPYC), summing to 56 min.", "r²SCAN single point, 2 runs (144 atoms, spin-polarised, cell with vacuum): 19 min (24 k-points) and 22 min (36 k-points) on 32 vCPUs (Intel Xeon).", "r²SCAN single point (144 atoms, 4 k-points, spin-polarised, cell with vacuum): 24 min on 32 vCPUs (AMD EPYC).", "r²SCAN relaxation in a fixed cell, 5 runs (spin-polarised, cell with vacuum): from 98 s (72 atoms, 4 k-points, 7 steps) to 13 min (144 atoms, 6 k-points, 6 steps) on 16 vCPUs (AMD EPYC), summing to 31 min.", "r²SCAN relaxation in a fixed cell (144 atoms, 9 k-points, spin-polarised, cell with vacuum, 6 steps): 6.8 min on 32 vCPUs (AMD EPYC).", "r²SCAN single point with band energies, 3 runs (spin-polarised, cell with vacuum): from 12 min (120 atoms, 9 k-points, bands at 10 k-points) to 18 min (144 atoms, 6 k-points, bands at 12 k-points) on 16 vCPUs (AMD EPYC), summing to 49 min.", "r²SCAN single point with band energies (24 atoms, 12 k-points, bands at 1 k-point, spin-polarised): 38 s on 4 vCPUs (AMD EPYC).", "HSE06 single point with band energies (24 atoms, 12 k-points, bands at 9 k-points, spin-polarised): 3.6 min on 16 vCPUs (AMD EPYC).", "HSE06 single point, out of memory, 3 runs (4 k-points, spin-polarised, cell with vacuum): from 15 s (72 atoms) to 26 s (96 atoms) on 16 vCPUs (AMD EPYC), summing to 64 s.", "Together these used 80 vCPU-hours.", "These runs were for 6 cuts of its faces together."]}}